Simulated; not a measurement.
{"formula": "TiSe", "space_group": "P6_3/mmc", "property": "magnetic moments under pressure", "method": {"name": "r²SCAN, from cells of slightly less and more volume with the shape and atoms relaxed, at 0 K", "program": "dft", "known_error": "In our tests of r²SCAN on three strongly magnetic metals, the net moment's fall with pressure was within 12% of the measured one in two of them, but three times too small in YFe₂, and in 29 crystals whose d ln m/d ln V was 1 or more, another meta-GGA found no magnetic order in half, and typically differed by a factor of two in the rest."}, "notes": ["The remaining notes are on the crystal's structure and ground state.", "A real form can lie above another if it is made at high pressure or temperature. DFT can also misrank two forms, as r²SCAN puts rutile above anatase, and hcp Co above bcc.", "A non-collinear magnetic order, of which none was calculated, may be lower.", "Without a U, r²SCAN can turn an insulating sulfide or selenide with moments into a metal, as r²SCAN did GaV₄S₈ in our tests, though most such metals had no gap in HSE06 either."], "caution": "The crystal's structure or ground state is in some doubt; see the notes after the results.", "structure": {"cell": {"a": 3.549, "c": 6.62}, "sites": [["Ti", "2a", 0, 0, 0], ["Se", "2c", "1/3", "2/3", 0.25]], "relaxed_in": "r²SCAN", "starting_structure": "a measured one from the Crystallography Open Database"}, "values": {"log_moment_slope_with_log_volume": 2.88, "hydrostatic_bulk_modulus_GPa": 73.0}, "ground_state": {"method": "r²SCAN", "program": "dft", "energy_above_hull_meV_per_atom": 34, "magnetic_order": "antiferromagnetic"}, "notes_on_the_results": {"notes": ["With 2% less and more volume (steps of 0.02 in ln V), and the shape and atoms relaxed, in the same magnetic order, the pressure changes by +1.52 and −1.41 GPa, which is a bulk modulus of 73.0 GPa. Each 1% of volume changes a by 0.46%, as a mean over directions in its plane, and c by 0.07%.", "The integral of the spin density's size, which is 0.66 μB per atom, changes by −6.08% when squeezed and by +5.43% when stretched, so d ln m/d ln V is 2.88.", "The remaining notes are on the crystal's structure and ground state.", "Its volume ends 6% larger and its cell's c ends 6% longer than in the measured structure from which it began, which is beyond the usual error.", "The crystal lies 34 meV per atom above another structure of this formula, one built by analogy with a form of TiS, in space group P-6m2.", "Only some starts reach its moments, and DFT often gives such a metal moments that the real one lacks, so this one's may not be real.", "In its magnetic order, a distortion strains the crystal by up to 0.4%, which is averaged out in the structure that is given."]}, "run_times": {"this_property": ["r²SCAN relaxation in a fixed cell, 6 runs (8 atoms, 600 k-points, spin-polarised): from 23 s (1 step) to 90 s (2 steps) on 16 vCPUs, summing to 5.9 min."]}}